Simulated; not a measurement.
{"formula": "Y2CSe", "space_group": "P6_3/mmc", "property": "band gap under pressure", "method": {"name": "r²SCAN, from cells of slightly less and more volume with the shape and atoms relaxed, at 0 K", "program": "dft", "known_error": "In our tests of r²SCAN on nine mostly stiff crystals without moments, the gap's dE/d ln V was on average 1.0 eV from the measured one and its dE/dP 7 meV per GPa, though a soft crystal's error per GPa can be many times that."}, "caution": "The crystal's structure or ground state is in some doubt; see the notes after the results.", "structure": {"cell": {"a": 3.766, "c": 13.25}, "sites": [["Y", "4f", "1/3", "2/3", 0.6003], ["C", "2a", 0, 0, 0], ["Se", "2c", "1/3", "2/3", 0.25]], "relaxed_in": "r²SCAN", "starting_structure": "a calculated one from the Open Quantum Materials Database"}, "values": {"gap_slope_with_pressure_meV_per_GPa": -23.4, "gap_slope_with_log_volume_eV": 2.43, "least_direct_gap_slope_with_log_volume_eV": 2.35, "hydrostatic_bulk_modulus_GPa": 104}, "ground_state": {"method": "r²SCAN", "program": "dft", "energy_above_hull_meV_per_atom": 12, "band_gap_eV": 0.22, "magnetic_order": "none"}, "notes_on_the_results": {"notes": ["With 1% less and more volume (steps of 0.01 in ln V), and the shape and atoms relaxed, the pressure changes by +1.06 and −1.01 GPa, which is a bulk modulus of 104 GPa. Each 1% of volume changes a by 0.34% and c by 0.31%.", "The r²SCAN gap changes by −24 meV when squeezed and by +24 meV when stretched, so dE/d ln V is 2.43 eV and dE/dP is −23.4 meV per GPa.", "The least direct gap changes by −24 meV when squeezed and by +24 meV when stretched, so its dE/d ln V is 2.35 eV and its dE/dP is −22.7 meV per GPa.", "The remaining notes are on the crystal's structure and ground state.", "The crystal lies 12 meV per atom above another structure of this formula, one from Alexandria in space group R-3m.", "In r²SCAN, a gap as narrow as this crystal's is often half the real one, or less."]}, "run_times": {"this_property": ["r²SCAN relaxation in a fixed cell, 5 runs (8 atoms, 300 k-points): from 16 s (1 step) to 32 s (3 steps) on 4 vCPUs (Intel Xeon), summing to 2.0 min.", "r²SCAN single point with band energies, 3 runs (8 atoms, 192 k-points, bands at 78 k-points): 21 to 24 s each on 4 vCPUs (Intel Xeon), summing to 67 s.", "Together these used 13 vCPU-minutes."]}}